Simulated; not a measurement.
{"formula": "CuTaO3", "space_group": "Pnma", "property": "lattice thermal conductivity", "of": {"temperature_K": 300}, "method": {"name": "harmonic phonons by finite displacements in r²SCAN", "program": "Our DFT code for the forces and phonopy 4.13 for the interpolation, with our own scripts for the force constants and sums", "known_error": "In our tests of r²SCAN, 11 of 136 crystals with a measured structure had an imaginary mode, and in 7 crystals whose lowest mode was at 20i to 73i cm⁻¹, VASP's lay within 9 cm⁻¹ of it."}, "notes": ["The values leave out spin–orbit coupling.", "The remaining notes are on the crystal's structure and ground state.", "r²SCAN binds monovalent Cu in oxides too weakly against divalent Cu and the metal, by about 0.1 eV for each Cu atom in our test against measurement. So it makes Cu₂O unstable against CuO and Cu, though the real one is stable.", "r²SCAN puts Cu's and Ag's filled d levels too high, so such a compound's gap is typically 0.8 to 1.5 eV too narrow, and can close.", "With spin–orbit coupling a gap in r²SCAN is usually too narrow, so it needn't be nearer the real one than the gap without."], "caution": "Some of these results are doubtful; see the notes after them.", "structure": {"cell": {"a": 5.602, "b": 7.701, "c": 5.2}, "sites": [["Cu", "4c", 0.07, 0.25, 0.4795], ["Ta", "4a", 0, 0, 0], ["O", "4c", 0.0209, 0.25, 0.1073], ["O", "8d", 0.2028, 0.0545, 0.6965]], "relaxed_in": "r²SCAN", "starting_structure": "a calculated one from the Open Quantum Materials Database"}, "values": {"conductivity_W_per_m_K": null}, "ground_state": {"method": "r²SCAN", "program": "our DFT code", "energy_above_hull_meV_per_atom": 102, "magnetic_order": "none"}, "notes_on_the_results": {"notes": ["No conductivity was calculated, since the Boltzmann equation needs every phonon to be real.", "There are imaginary modes at 2 of the 8 wavevectors that were calculated. The lowest calculated mode is 29i cm⁻¹ at Γ. It has 88% of its kinetic energy on Ta. Ta moves furthest. So the crystal would distort at 0 K, unless zero-point motion prevents it. Heat can make such a structure stable, which harmonic phonons can't show.", "The remaining notes are on the crystal's structure and ground state.", "Another structure of this formula, one from the Materials Project in space group C2/m, lies 60 meV per atom below the crystal."]}, "run_times": {"this_property": ["Our DFT code, r²SCAN single point, 81 runs: from 14 s (20 atoms, 256 k-points) to 91 s (40 atoms, 128 k-points) on 16 vCPUs (AMD EPYC), summing to 82 min.", "Our DFT code, r²SCAN DFPT permittivity and Born charges with their ground state (20 atoms, 96 k-points, further k-points of its own for the field's response): 45 s on 16 vCPUs (AMD EPYC).", "phonopy, phonon spectrum and thermal properties from given force constants (20 atoms): 5 s on 4 vCPUs (AMD EPYC).", "phonopy, phonon density of states from given force constants (20 atoms): 3 s on 4 vCPUs (AMD EPYC).", "Together these used 22 vCPU-hours."]}}